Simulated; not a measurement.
{"formula": "U2MnCo3Si4", "space_group": "P-4m2", "property": "orbital make-up of the electronic states", "method": {"name": "r²SCAN, with Löwdin's projections of the states", "program": "our DFT code", "known_error": "In our tests on 61 crystals, our DFT code and VASP agreed within 0.05 eV on a centre and 1 point on a share nine times in ten, but another choice of orbitals often changes a share by 10 to 60% of itself, and typically moves a centre by 0.1 eV, or by 0.3 for an early metal's d and 0.7 for a metal's p."}, "notes": ["Our DFT code projects the states on free atoms' orbitals, made orthogonal by Löwdin's method, and our own script averages over energy, so counts and shares are approximate.", "A shell's centre is the mean energy of the middle 80% of its filled states, over all its element's atoms, and its marks are the means around their 10% and 90% points. Its count includes its share of the bonds, so a formally empty shell has one too.", "Energies are from the Fermi level, and states are counted down to −12 eV, or −17 for U 6d and Si 3p. A shell may have gaps between its marks, so its centre is a mean and needn't be a level. Weight in a distant band can pull a mark far out, and the centre too.", "In reality the 5f states of U are much changed by spin–orbit coupling and by correlation, which are left out, so their figures are only a rough guide.", "Densities of states are of both spins, and are converged to about 5%, except beside narrow peaks and in dips. Those at the Fermi level are averaged over about 0.1 eV, so beside a steep edge they take in its tail.", "The rest of the states lies in shells that aren't named, such as most elements' outer s, or in no orbital, as between the atoms. Most metals' empty p shells aren't projected on, so their neighbours' counts and shares take in part of that weight.", "The d shell of U is wide enough to take in part of the neighbours' states, so its weight in the filled states and at the Fermi level can be too high.", "The remaining notes are on the crystal's structure and ground state.", "r²SCAN puts the magnetic metals Cr, Fe and Co too low in energy beside many of their compounds, so one that has been made can seem unstable, most of all where that element is among its competing phases.", "A partly filled 5f shell has several states in r²SCAN, and a calculation can end in one that is up to 0.1 eV per atom above the lowest, with another gap and another ranking of the magnetic orders. In our tests, r²SCAN's volumes for metals with moments on uranium ran from 4% too small to 7% too large.", "DFT can miss strong correlation in the 5f bands of uranium, so the real states at the Fermi level may be quite different.", "r²SCAN can give a metal moments that are too large, or that the real one lacks, and can choose the wrong order."], "caution": "The crystal's structure or ground state is in some doubt; see the notes after the results.", "structure": {"cell": {"a": 3.918, "c": 9.66}, "sites": [["U", "2g", 0, 0.5, 0.259], ["Mn", "1a", 0, 0, 0], ["Co", "1b", 0.5, 0.5, 0], ["Co", "2g", 0, 0.5, 0.6246], ["Si", "1c", 0.5, 0.5, 0.5], ["Si", "1d", 0, 0, 0.5], ["Si", "2g", 0, 0.5, 0.8601]], "relaxed_in": "r²SCAN", "starting_structure": "a calculated one from the Alexandria database"}, "values": {"filled_shells": {"U 6d": {"electrons_per_atom": 3.1, "centre_eV": -3.28, "lower_mark_eV": -8.4, "upper_mark_eV": -0.6}, "U 5f": {"electrons_per_atom": 2.8, "centre_eV": -0.77, "lower_mark_eV": -2.7, "upper_mark_eV": -0.1}, "Mn 3d": {"electrons_per_atom": 5.7, "centre_eV": -2.73, "lower_mark_eV": -4.4, "upper_mark_eV": -0.9}, "Co 3d": {"electrons_per_atom": 8.0, "centre_eV": -1.88, "lower_mark_eV": -3.7, "upper_mark_eV": -0.7}, "Si 3p": {"electrons_per_atom": 2.8, "centre_eV": -3.43, "lower_mark_eV": -6.4, "upper_mark_eV": -0.9}}, "states_at_the_fermi_level_per_eV_per_atom": 0.6, "mean_states_per_eV_per_atom_in_ranges_from_the_fermi_level": {"−1.5 to 0 eV": 1.27, "−0.3 to 0 eV": 1.01, "0 to 0.3 eV": 0.5, "0 to 1.5 eV": 1.15}, "shares_at_the_fermi_level_percent": {"U 5f": 49, "Co 3d": 24, "U 6d": 10, "Si 3p": 9, "Mn 3d": 5, "the rest": 4}, "states_at_the_fermi_level_per_eV_per_atom_of_its_element": {"U 6d": 0.29, "U 5f": 1.47, "Mn 3d": 0.29, "Co 3d": 0.48, "Si 3p": 0.14}}, "ground_state": {"method": "r²SCAN", "program": "our DFT code", "energy_above_hull_meV_per_atom": 77, "magnetic_order": "ferrimagnetic", "kind_of_order_is_decided_in_this_method": false}, "notes_on_the_results": {"notes": ["Within 1.5 eV of the Fermi level the density of states, per eV and atom and averaged over about 0.1 eV, is highest (2.15) at the upper end of that range. Within 1.5 eV of the Fermi level it is lowest (0.46) at +0.15 eV.", "The remaining notes are on the crystal's structure and ground state.", "The ground state's moments on uranium are the spins alone, without the orbital moments that spin–orbit coupling brings. The real moments on uranium, and their order, may be quite different, and in many such metals they vanish.", "The magnetic order is undecided, since most of the net moment is that of Mn spins, alone or in chains or layers, on which the other spins' couplings largely cancel, and no order was obtained that differs only in that these alternate.", "In its magnetic order, a distortion strains the crystal by up to 0.6% and shifts atoms by up to 0.02 Å, which is averaged out in the structure that is given."]}, "run_times": {"this_property": ["Our DFT code, r²SCAN single point with density of states (10 atoms, 324 k-points, 2,023-point k-mesh for the density of states, spin-polarised): 3.1 min on 16 vCPUs (Intel Xeon)."]}}